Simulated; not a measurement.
{"material": "Ta₂Ni on 3C-SiC(110)", "family": "contacts to silicon carbide", "design": {"semiconductor": "3C-SiC", "face": "(110)", "contact": "Ta2Ni"}, "name": "Ta₂Ni on 3C-SiC(110)", "semiconductor": "3C-SiC", "semiconductor_face": "(110)", "contact": "Ta2Ni", "contact_structure": "relaxed from COD 1524530", "contact_space_group": "I4/mcm", "spin": "none, so any magnetic order is left out", "terminating_element": null, "segregated_element": null, "method": "Periodic cells of alternating semiconductor and contact, each with two interfaces and its own orientation of the contact, which takes the strain. The learned potential PET-MAD chose each cell's endings and arrangement. Our DFT code then relaxed all but the semiconductor's middle in r²SCAN (PAW, 480 eV). A barrier joins r²SCAN's Fermi level to the bulk's HSE06 band edges through the electrostatic potential in that middle, with spin–orbit coupling in the valence edge. It and the interface energy are means of the cell's two interfaces. The interface energy is against the bulk semiconductor and the strained contact, whose strain energy is the learned potential's, at the chemical potentials given, and against the pure element for any added atoms. A relaxation has settled once its forces are under 0.12 eV/Å and the next step promises under 0.03 eV, or once they are under 0.35 eV/Å and two steps have gained under 0.03 eV.", "check_against_measurements": {"summary": "This method failed its comparison with measurements on such contacts. Against 8 published barriers of cleanly laid or reacted contacts on bare 6H-SiC, it was 0.39 eV off (root mean square), and 0.18 eV too high on average. Seven more, on oxygen-covered 3C-SiC, were 0.71 eV too low. Over all 15, the difference between two contacts was 0.51 eV off, which is worse than the 0.41 eV of predicting none, and had the right sign in only 12 of 23 pairs that differ by 0.2 eV or more. Most compounds, and interface energies, are unchecked. The calculated gaps are 0.11 to 0.14 eV under the measured ones in Hara's thesis (Kyoto University). So these values are this method's, and aren't known to be a real contact's.", "properties": {}}, "notes": ["with one cell, the barrier is that of the arrangement found, and another search could give a different one", "every interface is clean and at 0 K; the search lets the outer 3 to 4 Å of each crystal mix, which for a reactive metal can take up most or all of the contact, as that may be only 11 Å thick", "the search is short and can miss the lowest arrangement, and the barriers have no image lowering or band bending", "the k-mesh is shifted to leave out the zone's centre, so states at a band's very edge aren't sampled; a negative barrier means that the Fermi level lies in the band, and its size is rough", "VASP supplied the band edges' small steps from the k-mesh to the true extrema, and the spin–orbit shift"], "electron_barrier_eV": 0.32, "hole_barrier_eV": 1.91, "hse06_band_gap_eV": 2.22, "interface_energy_J_per_m2": 2.03, "values_are": "means over the cells", "cells_without_a_result": 0, "barrier_standard_error_eV": 0.27, "barrier_standard_error_is": "from the 0.27 eV by which such a contact's cells usually scatter", "chemical_potentials_against_the_elements_eV": {"Si": -0.36, "C": -0.36, "Ta": -0.19, "Ni": -0.38}, "cells": [{"contact_face": "(110)", "contact_strains_percent": [6.9, -1.4], "area_angstrom2": 67.0, "formula": "C67Ni24Si70Ta42", "electron_barrier_eV": 0.32, "hole_barrier_eV": 1.91, "interface_energy_J_per_m2": 2.03, "rough_electron_barriers_at_the_semiconductors_upper_and_lower_faces_from_the_field_in_its_middle_eV": [0.39, 0.24], "k_mesh": [6, 2, 1], "largest_force_eV_per_angstrom": 0.083, "relaxation_settled": true, "thickest_mixed_layer_angstrom": 0.0, "contact_atoms": 66, "contact_atoms_over_3.6_angstrom_from_the_semiconductors": 42, "structure_from_the_learned_potential": {"lattice_angstrom": [[3.079, 4.354, 0.0], [-9.236, 8.707, 0.0], [-1.828, 2.192, 36.485]], "species": ["Ta", "Ta", "Ta", "Ta", "Ta", "Ta", "Ta", "Ta", "Ta", "Ni", "Ni", "Ni", "Ni", "Ni", "Ni", "Ta", "Ta", "Ta", "Si", "Si", "Si", "C", "C", "Si", "C", "Si", "C", "Si", "C", "C", "Si", "Si", "C", "Si", "Si", "C", "Si", "C", "C", "Si", "Si", "C", "Si", "Si", "C", "C", "C", "C", "C", "Si", "Si", "C", "C", "Si", "Si", "Si", "Si", "C", "Si", "C", "Si", "C", "Si", "C", "Si", "C", "Si", "C", "Si", "C", "Si", "C", "Si", "C", "Si", "C", "Si", "C", "Si", "C", "Si", "C", "Si", "C", "Si", "C", "Si", "C", "Si", "C", "Si", "C", "Si", "C", "Si", "C", "Si", "C", "Si", "C", "Si", "C", "Si", "C", "Si", "C", "Si", "C", "Si", "C", "Si", "C", "Si", "C", "Si", "C", "Si", "C", "Si", "C", "Si", "C", "Si", "C", "Si", "C", "Si", "C", "Si", "C", "Si", "C", "Si", "C", "Si", "C", "Si", "Si", "Si", "C", "Si", "C", "C", "Si", "C", "C", "C", "Si", "Si", "C", "C", "Si", "C", "Si", "Si", "Ta", "Ta", "Ta", "Ni", "Ni", "Ni", "Ni", "Ni", "Ni", "Ta", "Ta", "Ta", "Ta", "Ta", "Ta", "Ta", "Ta", "Ta", "Ta", "Ta", "Ta", "Ni", "Ni", "Ni", "Ni", "Ni", "Ni", "Ta", "Ta", "Ta", "Ta", "Ta", "Ta", "Ta", "Ta", "Ta", "Ta", "Ta", "Ta", "Ni", "Ni", "Ni", "Ni", "Ni", "Ni", "Ta", "Ta", "Ta"], "cartesian_positions_angstrom": [[-7.782, 9.156, -15.575], [1.972, 3.498, -15.542], [-5.154, 7.844, -15.512], [-2.595, 9.206, -15.433], [-3.108, 3.528, -15.414], [-0.543, 4.949, -15.378], [-0.782, 1.992, -14.219], [-5.027, 10.591, -14.241], [-2.884, 6.421, -14.024], [-7.488, 10.618, -13.538], [-5.635, 6.325, -13.374], [-6.493, 8.487, -13.367], [0.734, 4.113, -13.205], [-4.394, 4.247, -13.115], [-0.152, 6.449, -13.087], [-5.935, 12.774, -12.746], [-1.758, 4.305, -12.562], [-4.009, 8.488, -12.468], [-1.379, 1.729, -11.683], [-4.36, 11.011, -11.686], [-4.438, 6.041, -11.623], [-5.825, 7.638, -11.596], [-3.352, 3.381, -11.531], [-1.916, 6.825, -11.526], [-0.151, 3.274, -11.49], [1.5, 2.366, -11.467], [-4.55, 9.827, -10.125], [-6.092, 8.744, -10.086], [-7.676, 9.794, -10.056], [-1.634, 5.448, -10.045], [3.04, 4.322, -10.056], [-0.069, 4.376, -9.983], [1.483, 5.409, -9.957], [-3.02, 8.703, -9.945], [-3.107, 4.3, -9.919], [-4.576, 5.412, -9.896], [-4.579, 10.906, -8.524], [-6.132, 7.66, -8.519], [-6.143, 11.951, -8.512], [1.532, 2.171, -8.483], [-1.564, 6.51, -8.46], [-0.026, 3.256, -8.468], [-1.548, 2.156, -8.448], [-4.614, 6.556, -8.434], [-3.079, 7.619, -8.432], [-3.09, 3.218, -8.429], [-4.605, 9.818, -6.969], [-7.699, 9.797, -6.945], [-1.549, 5.425, -6.93], [-6.15, 8.728, -6.95], [-9.231, 8.694, -6.942], [1.539, 5.421, -6.924], [-4.617, 5.451, -6.914], [-0.004, 4.339, -6.92], [-3.088, 4.342, -6.904], [-3.075, 8.723, -6.907], [-4.613, 10.891, -5.398], [-6.153, 7.632, -5.406], [-1.543, 6.526, -5.384], [-3.081, 3.255, -5.382], [-4.618, 6.539, -5.376], [-3.078, 7.622, -5.386], [-7.697, 10.881, -5.39], [-6.155, 11.969, -5.4], [-1.539, 2.167, -5.384], [-0.002, 3.258, -5.386], [-6.157, 8.708, -3.848], [-4.618, 9.796, -3.848], [-3.079, 4.354, -3.848], [-1.539, 5.442, -3.848], [-3.079, 8.708, -3.848], [-4.618, 5.442, -3.848], [-9.236, 8.708, -3.848], [-7.696, 9.796, -3.848], [0.0, 4.354, -3.848], [1.539, 5.442, -3.848], [-4.618, 10.884, -2.309], [-6.157, 7.619, -2.309], [-1.539, 6.531, -2.309], [-3.079, 3.265, -2.309], [-4.618, 6.531, -2.309], [-3.079, 7.619, -2.309], [-7.696, 10.884, -2.309], [-6.157, 11.973, -2.309], [-1.539, 2.177, -2.309], [0.0, 3.265, -2.309], [-6.157, 8.708, -0.77], [-4.618, 9.796, -0.77], [-3.079, 4.354, -0.77], [-1.539, 5.442, -0.77], [-3.079, 8.708, -0.77], [-4.618, 5.442, -0.77], [-9.236, 8.708, -0.77], [-7.696, 9.796, -0.77], [0.0, 4.354, -0.77], [1.539, 5.442, -0.77], [-4.618, 10.884, 0.77], [-6.157, 7.619, 0.77], [-1.539, 6.531, 0.77], [-3.079, 3.265, 0.77], [-4.618, 6.531, 0.77], [-3.079, 7.619, 0.77], [-7.696, 10.884, 0.77], [-6.157, 11.973, 0.77], [-1.539, 2.177, 0.77], [0.0, 3.265, 0.77], [-6.157, 8.708, 2.309], [-4.618, 9.796, 2.309], [-3.079, 4.354, 2.309], [-1.539, 5.442, 2.309], [-3.079, 8.708, 2.309], [-4.618, 5.442, 2.309], [-9.236, 8.708, 2.309], [-7.696, 9.796, 2.309], [0.0, 4.354, 2.309], [1.539, 5.442, 2.309], [-4.618, 10.884, 3.848], [-6.157, 7.619, 3.848], [-1.539, 6.531, 3.848], [-3.079, 3.265, 3.848], [-4.618, 6.531, 3.848], [-3.079, 7.619, 3.848], [-7.696, 10.884, 3.848], [-6.157, 11.973, 3.848], [-1.539, 2.177, 3.848], [0.0, 3.265, 3.848], [-6.155, 8.732, 5.394], [-4.612, 9.805, 5.399], [-3.084, 4.337, 5.397], [-1.551, 5.422, 5.388], [-3.089, 8.7, 5.384], [-4.611, 5.417, 5.366], [-9.226, 8.709, 5.408], [-7.693, 9.815, 5.436], [-0.001, 4.346, 5.375], [1.54, 5.42, 5.34], [-1.556, 2.167, 6.842], [-4.643, 6.502, 6.882], [-4.584, 10.911, 6.923], [-6.132, 7.625, 6.895], [-1.557, 6.492, 6.92], [-0.033, 3.254, 6.915], [-3.109, 3.214, 6.92], [1.539, 2.208, 6.998], [-3.046, 7.614, 6.962], [-6.126, 11.974, 7.007], [1.478, 5.375, 8.237], [-2.804, 8.976, 8.327], [-0.106, 4.38, 8.442], [-4.467, 9.811, 8.454], [-1.697, 5.458, 8.491], [0.014, 0.129, 8.549], [-7.745, 9.988, 8.649], [-5.679, 8.205, 8.63], [-3.005, 3.948, 8.672], [-3.615, 6.382, 9.364], [-5.949, 10.777, 9.634], [-1.619, 2.007, 10.034], [-6.317, 6.312, 10.101], [-7.329, 8.56, 10.147], [-1.908, 8.544, 10.221], [-1.096, 6.28, 10.276], [0.853, 1.983, 10.444], [-0.084, 4.115, 10.647], [-4.582, 8.549, 11.041], [-2.614, 4.291, 11.327], [2.459, 4.153, 11.355], [-4.434, 11.426, 12.41], [-4.966, 5.709, 12.42], [-2.389, 7.097, 12.453], [-6.983, 10.01, 12.504], [0.128, 5.677, 12.655], [-0.376, 2.649, 12.717], [2.506, 4.177, 13.993], [-2.685, 4.209, 13.98], [-4.683, 8.552, 13.792], [0.978, 2.001, 14.696], [-1.158, 6.384, 14.686], [-6.233, 6.379, 14.583], [-7.242, 8.532, 14.621], [-0.097, 4.187, 14.727], [-2.151, 8.569, 14.617], [-5.684, 10.696, 15.369], [-1.646, 2.008, 15.443], [-3.702, 6.407, 15.382], [1.234, 3.496, 16.78], [-0.855, 7.88, 16.778], [-5.954, 7.859, 16.752], [-8.555, 9.211, 16.766], [-1.41, 4.894, 16.79], [-3.432, 9.25, 16.756], [-1.643, 2.011, 18.14], [-3.688, 6.404, 18.165], [-5.692, 10.704, 18.134], [-0.101, 4.184, 18.854], [-2.147, 8.569, 18.907], [-7.248, 8.534, 18.884], [0.955, 1.995, 18.848], [-1.147, 6.384, 18.889], [-6.224, 6.383, 18.908], [2.487, 4.166, 19.559], [-2.682, 4.201, 19.612], [-4.675, 8.563, 19.69]]}, "structure_relaxed_in_r2scan": {"lattice_angstrom": [[3.079, 4.354, 0.0], [-9.236, 8.707, 0.0], [-1.837, 2.231, 36.567]], "species": ["Ta", "Ta", "Ta", "Ta", "Ta", "Ta", "Ta", "Ta", "Ta", "Ni", "Ni", "Ni", "Ni", "Ni", "Ni", "Ta", "Ta", "Ta", "Si", "Si", "Si", "C", "C", "Si", "C", "Si", "C", "Si", "C", "C", "Si", "Si", "C", "Si", "Si", "C", "Si", "C", "C", "Si", "Si", "C", "Si", "Si", "C", "C", "C", "C", "C", "Si", "Si", "C", "C", "Si", "Si", "Si", "Si", "C", "Si", "C", "Si", "C", "Si", "C", "Si", "C", "Si", "C", "Si", "C", "Si", "C", "Si", "C", "Si", "C", "Si", "C", "Si", "C", "Si", "C", "Si", "C", "Si", "C", "Si", "C", "Si", "C", "Si", "C", "Si", "C", "Si", "C", "Si", "C", "Si", "C", "Si", "C", "Si", "C", "Si", "C", "Si", "C", "Si", "C", "Si", "C", "Si", "C", "Si", "C", "Si", "C", "Si", "C", "Si", "C", "Si", "C", "Si", "C", "Si", "C", "Si", "C", "Si", "C", "Si", "C", "Si", "C", "Si", "Si", "Si", "C", "Si", "C", "C", "Si", "C", "C", "C", "Si", "Si", "C", "C", "Si", "C", "Si", "Si", "Ta", "Ta", "Ta", "Ni", "Ni", "Ni", "Ni", "Ni", "Ni", "Ta", "Ta", "Ta", "Ta", "Ta", "Ta", "Ta", "Ta", "Ta", "Ta", "Ta", "Ta", "Ni", "Ni", "Ni", "Ni", "Ni", "Ni", "Ta", "Ta", "Ta", "Ta", "Ta", "Ta", "Ta", "Ta", "Ta", "Ta", "Ta", "Ta", "Ni", "Ni", "Ni", "Ni", "Ni", "Ni", "Ta", "Ta", "Ta"], "cartesian_positions_angstrom": [[-7.747, 9.122, -15.582], [1.963, 3.453, -15.563], [-5.159, 7.754, -15.512], [-2.603, 9.139, -15.475], [-3.097, 3.489, -15.394], [-0.546, 4.921, -15.392], [-0.772, 1.888, -14.243], [-5.013, 10.524, -14.25], [-2.889, 6.334, -14.014], [-7.445, 10.586, -13.565], [-5.609, 6.232, -13.471], [-6.469, 8.409, -13.381], [0.724, 4.06, -13.241], [-4.376, 4.188, -13.155], [-0.128, 6.409, -13.091], [-5.912, 12.746, -12.726], [-1.741, 4.215, -12.616], [-3.98, 8.45, -12.477], [-1.297, 1.689, -11.683], [-4.325, 11.002, -11.7], [-4.57, 6.054, -11.606], [-5.809, 7.669, -11.557], [-3.387, 3.38, -11.552], [-1.906, 6.77, -11.534], [-0.136, 3.277, -11.484], [1.47, 2.311, -11.504], [-4.538, 9.852, -10.105], [-6.08, 8.761, -10.063], [-7.668, 9.796, -10.05], [-1.647, 5.464, -10.034], [3.034, 4.32, -10.083], [-0.078, 4.386, -9.992], [1.476, 5.414, -9.952], [-3.027, 8.71, -9.947], [-3.119, 4.305, -9.936], [-4.588, 5.415, -9.885], [-4.579, 10.926, -8.512], [-6.129, 7.671, -8.497], [-6.149, 11.961, -8.505], [1.532, 2.176, -8.485], [-1.57, 6.518, -8.451], [-0.031, 3.261, -8.469], [-1.559, 2.163, -8.457], [-4.614, 6.561, -8.432], [-3.081, 7.626, -8.426], [-3.098, 3.229, -8.431], [-4.605, 9.823, -6.959], [-7.703, 9.802, -6.941], [-1.55, 5.427, -6.923], [-6.15, 8.735, -6.943], [-9.235, 8.7, -6.948], [1.536, 5.426, -6.926], [-4.619, 5.455, -6.908], [-0.006, 4.341, -6.923], [-3.092, 4.348, -6.91], [-3.076, 8.729, -6.908], [-4.615, 10.895, -5.397], [-6.153, 7.635, -5.399], [-1.543, 6.529, -5.384], [-3.082, 3.258, -5.383], [-4.619, 6.54, -5.377], [-3.079, 7.624, -5.383], [-7.699, 10.884, -5.391], [-6.157, 11.973, -5.397], [-1.54, 2.167, -5.387], [-0.004, 3.26, -5.385], [-6.157, 8.708, -3.848], [-4.618, 9.796, -3.848], [-3.079, 4.354, -3.848], [-1.539, 5.442, -3.848], [-3.079, 8.708, -3.848], [-4.618, 5.442, -3.848], [-9.236, 8.708, -3.848], [-7.696, 9.796, -3.848], [0.0, 4.354, -3.848], [1.539, 5.442, -3.848], [-4.618, 10.884, -2.309], [-6.157, 7.619, -2.309], [-1.539, 6.531, -2.309], [-3.079, 3.265, -2.309], [-4.618, 6.531, -2.309], [-3.079, 7.619, -2.309], [-7.696, 10.884, -2.309], [-6.157, 11.973, -2.309], [-1.539, 2.177, -2.309], [0.0, 3.265, -2.309], [-6.157, 8.708, -0.77], [-4.618, 9.796, -0.77], [-3.079, 4.354, -0.77], [-1.539, 5.442, -0.77], [-3.079, 8.708, -0.77], [-4.618, 5.442, -0.77], [-9.236, 8.708, -0.77], [-7.696, 9.796, -0.77], [0.0, 4.354, -0.77], [1.539, 5.442, -0.77], [-4.618, 10.884, 0.77], [-6.157, 7.619, 0.77], [-1.539, 6.531, 0.77], [-3.079, 3.265, 0.77], [-4.618, 6.531, 0.77], [-3.079, 7.619, 0.77], [-7.696, 10.884, 0.77], [-6.157, 11.973, 0.77], [-1.539, 2.177, 0.77], [0.0, 3.265, 0.77], [-6.157, 8.708, 2.309], [-4.618, 9.796, 2.309], [-3.079, 4.354, 2.309], [-1.539, 5.442, 2.309], [-3.079, 8.708, 2.309], [-4.618, 5.442, 2.309], [-9.236, 8.708, 2.309], [-7.696, 9.796, 2.309], [0.0, 4.354, 2.309], [1.539, 5.442, 2.309], [-4.618, 10.884, 3.848], [-6.157, 7.619, 3.848], [-1.539, 6.531, 3.848], [-3.079, 3.265, 3.848], [-4.618, 6.531, 3.848], [-3.079, 7.619, 3.848], [-7.696, 10.884, 3.848], [-6.157, 11.973, 3.848], [-1.539, 2.177, 3.848], [0.0, 3.265, 3.848], [-6.153, 8.733, 5.394], [-4.61, 9.811, 5.39], [-3.083, 4.342, 5.4], [-1.547, 5.426, 5.383], [-3.08, 8.721, 5.372], [-4.605, 5.434, 5.367], [-9.228, 8.712, 5.41], [-7.692, 9.812, 5.426], [0.005, 4.347, 5.385], [1.542, 5.426, 5.336], [-1.546, 2.171, 6.839], [-4.614, 6.526, 6.888], [-4.592, 10.918, 6.921], [-6.126, 7.622, 6.891], [-1.555, 6.508, 6.917], [-0.023, 3.255, 6.924], [-3.103, 3.221, 6.918], [1.542, 2.194, 7.001], [-3.032, 7.651, 6.933], [-6.133, 11.98, 6.998], [1.479, 5.387, 8.231], [-2.848, 8.928, 8.37], [-0.109, 4.378, 8.469], [-4.479, 9.818, 8.439], [-1.703, 5.468, 8.462], [-0.009, 0.131, 8.58], [-7.741, 9.952, 8.651], [-5.668, 8.212, 8.617], [-2.956, 3.973, 8.658], [-3.68, 6.346, 9.382], [-5.948, 10.748, 9.668], [-1.686, 1.974, 10.035], [-6.377, 6.243, 10.137], [-7.299, 8.525, 10.159], [-1.958, 8.482, 10.268], [-1.122, 6.23, 10.272], [0.836, 1.912, 10.448], [-0.114, 4.054, 10.654], [-4.625, 8.477, 11.062], [-2.654, 4.257, 11.33], [2.42, 4.093, 11.337], [-4.45, 11.412, 12.408], [-4.985, 5.676, 12.382], [-2.394, 7.081, 12.461], [-6.99, 9.974, 12.492], [0.1, 5.606, 12.678], [-0.373, 2.607, 12.721], [2.492, 4.112, 14.014], [-2.704, 4.178, 13.998], [-4.69, 8.506, 13.801], [0.97, 1.964, 14.712], [-1.17, 6.352, 14.714], [-6.247, 6.339, 14.592], [-7.256, 8.497, 14.633], [-0.107, 4.149, 14.762], [-2.154, 8.54, 14.625], [-5.688, 10.648, 15.409], [-1.653, 1.976, 15.487], [-3.729, 6.385, 15.418], [1.204, 3.447, 16.828], [-0.886, 7.837, 16.82], [-5.979, 7.797, 16.778], [-8.536, 9.191, 16.804], [-1.405, 4.877, 16.827], [-3.422, 9.237, 16.786], [-1.652, 1.987, 18.166], [-3.709, 6.386, 18.19], [-5.688, 10.656, 18.163], [-0.104, 4.165, 18.912], [-2.147, 8.551, 18.978], [-7.257, 8.503, 18.935], [0.943, 1.961, 18.912], [-1.165, 6.358, 18.938], [-6.227, 6.347, 18.966], [2.474, 4.112, 19.611], [-2.689, 4.181, 19.663], [-4.691, 8.524, 19.748]]}}], "notes_on_the_results": {"notes": ["the chemical potentials given are in the middle of the range that the two crystals allow; the search could add or remove atoms at those, as if from a reservoir, and the interface energy includes what that gained; had the two crystals been their only source, with pure elements left over, the same cells would give about 2.3 J/m², or less if those elements reacted in turn"]}, "run_times": ["structure search with the learned potential PET-MAD (203 atoms): 987 s on 16 vCPUs (AMD EPYC).", "r²SCAN relaxation in our DFT code (203 atoms): 453 s on 16 vCPUs (Intel Xeon).", "r²SCAN single point in our DFT code (203 atoms): 1,478 s on 16 vCPUs (Intel Xeon)."]}